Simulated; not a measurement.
{"kind": "the pinning of a ferroelectric domain wall by a point defect", "material": "AlN", "phase": "wurtzite (P6₃mc), whose non-polar parent has flat hexagonal layers. That phase is assumed, and needn't be the stable one, nor switch in practice", "condition": "on its own relaxed lattice", "wall": "180° wall on (10-10), the zigzag inversion boundary IDB*", "defect": "Sc in place of Al paired with Sc in place of Al, neutral", "site": "at (0.333, 0.667, 0) and (−0.333, 0.333, −0.5) of the non-polar parent's cell", "method": "Plane-wave PAW DFT at 0 K, with no applied field and no zero-point energy, in our DFT code, whose builds are named with the runs below. The main method is r²SCAN+rVV10, on whose forces the structures were relaxed. The periodic cell has 216 sites and two walls, and is 24 Å long. Its vectors are held at the clean cell's, midway through a step. The defect repeats every 9.3 Å along the wall, one to 93 Å², and every energy is for that area. One wall was put at 4 places, 2.7 Å apart. At each, the defect began on its own site, wherever the switching had carried that, and its diffusion wasn't searched. Deep in a domain the defect lies 8.1 Å or more from either wall. Each time DFT relaxed it, the learned potential PET-MAD then relaxed 11 shaken copies, and DFT tried the lowest other forms that it found, and those from the wall's other places, if any. A wall's stated distance leaves out any slide or lean of under a fifth of a step. At its lowest place, the host's moves and any empty site count from a clean cell whose wall lies only about there, which can shift them by 0.1 Å or more. A climbing elastic band joins each place to the next. It began on the clean wall's path, and on another too where PET-MAD found a lower one from other orders of the moving rows. The wall was held flat, so that all the rows of atoms in one plane reverse together, and PET-MAD proposed the band's steps. A wall that moves row by row meets lower barriers. The values in r²SCAN, PBEsol, LDA and HSE06 are single points on the main method's structures, stretched to each one's own lattice, which tend to agree better than separate relaxations would. Our DFT code's energies are on a shifted 2×2×1 k-mesh, at a cutoff of 540 eV (510 in HSE06). Its search for lower electronic states was on for each of those points, which were closed shells, without spin.", "numerical_checks": "For 55 cases in AlN, GaN and ZnO, a cell of 1.5 or 2 times the area, with longer columns, changed 54 bindings by 0.012 eV on average (7% of their mean size, and 0.15 eV at most, though some under 0.04 eV rose by half or more), and one by 0.22 eV, or 46% (GaN's N vacancy with a charge of +3, which took another form in the wider cell). But the barrier through the defect, less the clean wall's, fell in 46 of the 47 that have one, on average by about 100% of its mean size, and in nine enough to change its sign. For three defects in PbTiO₃, at 2.25 times the area, those two changes were 27% and 87%. For six at HfO₂'s Pbca wall, at twice the area, they were 7% and 104%, and for a charged vacancy the second changed sign. At another of HfO₂'s (010) walls three bindings fell by 8 to 38%, most for a charged vacancy that had held the wall partway through a step. So barriers, and such bindings, hold only for the cell that is named. Other walls of fluorites, and the niobates, hadn't been compared so. In 16 cases VASP's bindings on the same structures differed by 4% on average. Three times as many shaken copies changed none of 15 defects in AlN, HfO₂ and PbTiO₃ by over 1 meV, but shakes can miss a lower form altogether. Only fluorites can have had such starts, and the method says if they did. ", "series": ["The 180° wall on (10-10), the zigzag inversion boundary IDB*, in AlN, on its own relaxed lattice, with a defect at (0.333, 0.667, 0) and (−0.333, 0.333, −0.5) of the non-polar parent's cell, in a supercell of 216 sites, changing the defect"], "lab_check": "No measured barrier or binding energy was found, nor any directly measured wall energy, so those are unchecked. The main method met five of six marks on walls' structure and gap, which were set beforehand. At GaN's (10-10) wall one domain's Ga layers lie 7.5 pm along c from the other's N layers, against a measured 8 ± 1 (7% less), and the wall expands by 4.7 pm, against 0 ± 4, which is the miss (1.7% of the planes' spacing; Labat et al., doi:10.1021/acsnano.5b03857). That plane is lower than (11-20), as is seen. The gap there is unchanged within 0.4%, where luminescence suggests a fall of 0.55% (arXiv:1607.04036). That met its mark only barely, so small changes of a gap shouldn't be trusted. In GaN with 31% Sc, the steps between facing columns are 2% larger for the metals, and 15% smaller for N, than those imaged in a film that its authors modelled at that share (arXiv:2312.08645).", "frame": "The wall lies in the xy plane, with the domain A above it and B below, and a step moves it upwards, so that B grows. From the non-polar parent, A's cations are shifted against its anions towards +x, and B's towards −x, and at a 90° wall both towards +z as well. A row is a line of atoms along x.", "meanings": "The binding energy is how far the lowest of the wall's places lies below the defect deep in the domain that it prefers. It's about zero or negative for a defect that repels the wall. The highest climb is the largest rise from any place to a later one as the wall passes, where steps beyond those calculated are taken to have the clean barrier.", "binding_energy_eV": {"r²SCAN+rVV10": 0.154, "r²SCAN": 0.144, "PBEsol": 0.162, "LDA": 0.174, "HSE06": 0.158}, "energy_deep_in_B_less_that_deep_in_A_eV": {"r²SCAN+rVV10": 0.0, "r²SCAN": 0.0, "PBEsol": 0.001, "LDA": 0.001, "HSE06": 0.0}, "clean_wall's_barrier_eV": {"r²SCAN+rVV10": 3.109, "r²SCAN": 3.11, "PBEsol": 2.868, "LDA": 2.976, "HSE06": 3.071}, "highest_climb_to_pass_the_defect_upwards_and_downwards_eV": {"r²SCAN+rVV10": [3.303, 3.263], "r²SCAN": [3.292, 3.254], "PBEsol": [3.069, 3.03], "LDA": [3.19, 3.151], "HSE06": [3.268, 3.229]}, "agreement": "The methods agree on the sign of the defect's binding energy to the wall, and span 17% of the largest value. The methods agree on the sign of the highest climb to pass the defect, in the harder direction, less the clean wall's barrier, and span 15% of the largest value.", "as_the_wall_passes": {"states": ["defect deep in A", "wall 2.7 Å below the pair's middle", "top of band 1", "wall 0.0 Å above the pair's middle", "top of band 2", "wall 2.7 Å above the pair's middle", "top of band 3", "wall 5.4 Å above the pair's middle", "defect deep in B"], "energies_eV": {"r²SCAN+rVV10": [0.0, 0.046, 2.968, -0.154, 2.966, 0.046, 3.148, 0.005, 0.0], "r²SCAN": [0.0, 0.045, 2.978, -0.144, 2.976, 0.045, 3.148, 0.005, 0.0], "PBEsol": [0.0, 0.031, 2.706, -0.162, 2.704, 0.031, 2.906, 0.005, 0.001], "LDA": [0.0, 0.034, 2.801, -0.174, 2.799, 0.034, 3.016, 0.006, 0.001], "HSE06": [0.0, 0.039, 2.917, -0.158, 2.914, 0.039, 3.11, 0.005, 0.0]}}, "in_r²SCAN+rVV10": {"clean_wall_energy_mJ_per_m2": 257, "single_domain": {"lattice_Å": {"a": 3.104, "c": 4.973}, "change_of_polarisation_as_the_wall_passes_by_Berry_phases_µC_per_cm2": 269.7}, "deep_in_A": {"Sc in place of Al": {"distances_to_the_nearest_counter_ions_Å": [2.03, 2.04, 2.04, 2.07, 3.06], "Bader_charge": 1.88}, "the second Sc in place of Al": {"distances_to_the_nearest_counter_ions_Å": [2.03, 2.03, 2.06, 2.06, 2.85], "Bader_charge": 1.88}, "from_the_first_part_to_the_second_Å": [-2.58, 0.0, -1.84], "furthest_move_of_a_host_atom": "N, by 0.19 Å"}, "deep_in_B": {"Sc in place of Al": {"distances_to_the_nearest_counter_ions_Å": [2.03, 2.03, 2.06, 2.06, 2.85], "Bader_charge": 1.88}, "the second Sc in place of Al": {"distances_to_the_nearest_counter_ions_Å": [2.03, 2.04, 2.04, 2.07, 3.06], "Bader_charge": 1.88}, "from_the_first_part_to_the_second_Å": [-2.58, 0.0, -1.84], "furthest_move_of_a_host_atom": "N, by 0.19 Å"}, "at_the_lowest_of_the_wall's_places": {"Sc in place of Al": {"distances_to_the_nearest_counter_ions_Å": [2.02, 2.02, 2.05, 2.11, 2.82], "Bader_charge": 1.88}, "the second Sc in place of Al": {"distances_to_the_nearest_counter_ions_Å": [2.02, 2.02, 2.05, 2.11, 2.82], "Bader_charge": 1.88}, "from_the_first_part_to_the_second_Å": [-2.8, 0.0, -1.89], "furthest_move_of_a_host_atom": "N, by 0.20 Å"}}, "from_the_last_filled_level_to_the_first_empty_one_on_the_k-mesh_deep_in_A_deep_in_B_and_at_the_lowest_place_eV": {"r²SCAN+rVV10": [4.96, 4.96, 4.66], "HSE06": [5.91, 5.91, 5.61], "with_the_walls_and_no_defect": {"r²SCAN+rVV10": 5.5, "HSE06": 6.26}}, "structure_in_r²SCAN+rVV10": {"about": "The atoms within 3.9 Å of the first-named part of the defect at the lowest of the wall's places, in Å from it.", "atoms": ["Sc 0.000 0.000 0.000", "N -0.465 1.709 0.976", "N -0.465 -1.709 0.977", "N 0.009 0.000 -2.052", "N 2.110 0.000 -0.045", "Al 1.980 0.000 -1.923", "N -2.817 0.001 0.160", "Al -2.332 -1.619 0.951", "Al -2.332 1.620 0.951", "Al 0.183 -3.136 0.006", "Al 0.183 3.136 0.006", "Al 0.183 -1.583 2.715", "Al 0.183 1.584 2.715", "Al 2.670 -1.547 0.856", "Al 2.670 1.548 0.856", "Al -0.475 1.620 -2.844", "Al -0.475 -1.620 -2.844", "Sc -2.805 0.000 -1.893", "N -0.412 0.001 3.564", "N 0.100 -3.112 -1.882", "N 0.100 3.112 -1.882", "N 2.079 -1.553 2.663", "N 2.079 1.554 2.663", "N 2.104 -3.106 -0.008", "N 2.104 3.107 -0.009"]}, "run_times": ["r²SCAN+rVV10 relaxation of the unit cell in our DFT code, with starts or steps proposed by the learned potential PET-MAD, and its Berry phases (4 atoms): 26 s on 8 vCPUs (AMD EPYC).", "r²SCAN+rVV10 relaxations and elastic bands of a clean wall in our DFT code, with starts or steps proposed by the learned potential PET-MAD (36 atoms): 259 s on 8 vCPUs (AMD EPYC).", "r²SCAN+rVV10 single points in our DFT code, with a search for lower electronic states, 3 runs (36 to 216 atoms): 39 to 1,306 s each on 8 vCPUs (AMD EPYC).", "r²SCAN+rVV10 relaxations and elastic bands of the clean wall in the defect's cell, in our DFT code, with starts or steps proposed by the learned potential PET-MAD (216 atoms): 1,138 s on 16 vCPUs (AMD EPYC).", "r²SCAN+rVV10 relaxations of the defect with the wall at one place, in our DFT code, with starts or steps proposed by the learned potential PET-MAD, 6 runs (216 atoms): 127 to 185 s each on 8 vCPUs (AMD EPYC).", "r²SCAN+rVV10 relaxations in our DFT code, where the defect's forms at the wall's places differed, from each other's: 5 s on 8 vCPUs (AMD EPYC).", "r²SCAN+rVV10 elastic bands of one step of the wall, in our DFT code, with starts or steps proposed by the learned potential PET-MAD, 3 runs (216 atoms): 892 to 1,232 s each on 8 vCPUs (AMD EPYC).", "r²SCAN relaxation of the unit cell in our DFT code, with starts or steps proposed by the learned potential PET-MAD, and its Berry phases (4 atoms): 22 s on 8 vCPUs (AMD EPYC).", "r²SCAN single points in our DFT code, with a search for lower electronic states, 2 runs (216 atoms): 166 to 1,083 s each on 8 vCPUs (AMD EPYC).", "PBEsol relaxation of the unit cell in our DFT code, with starts or steps proposed by the learned potential PET-MAD, and its Berry phases (4 atoms): 20 s on 8 vCPUs (AMD EPYC).", "PBEsol single points in our DFT code, with a search for lower electronic states, 2 runs (216 atoms): 149 to 217 s each on 8 vCPUs (AMD EPYC).", "LDA relaxation of the unit cell in our DFT code, with starts or steps proposed by the learned potential PET-MAD, and its Berry phases (4 atoms): 17 s on 8 vCPUs (AMD EPYC).", "LDA single points in our DFT code, with a search for lower electronic states, 2 runs (216 atoms): 111 to 251 s each on 8 vCPUs (AMD EPYC).", "HSE06 relaxation of the unit cell in our DFT code, with starts or steps proposed by the learned potential PET-MAD (4 atoms): 19 s on 8 vCPUs (AMD EPYC).", "HSE06 single points in our DFT code, with a search for lower electronic states, 2 runs (216 atoms): 57 to 106 s each on one H200."]}